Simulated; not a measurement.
{"formula": "V2Pd9Au", "space_group": "P4/mmm", "property": "relaxed structure and formation energy", "method": {"name": "r²SCAN", "program": "dft", "known_error": "On magnetic metals in our tests, it missed measured formation enthalpies by 0.08 eV per atom and volumes by 2% on average. Its competing phases and elements may have used any of our builds. Put on one zero, their energies agreed within 0.13 meV per atom in nine of ten, but about one magnetic run in fifty ended in another state."}, "notes": ["A learned potential took the relaxation's first steps, and DFT finished it. No distortion of lower symmetry was looked for, except any that an order of spins or orbitals brings, so the crystal may be unstable against one.", "The values with spin–orbit coupling rest on a further run, with no atom moved and the spins started along c. All the others leave it out.", "The hull is built from a list of measured and predicted phases of these elements, in the same method. Most of those were relaxed by a learned potential and then loosely by DFT, which in a few left the potential's cell as it was.", "In our tests the cohesive energies of 22 transition metals missed by 0.4 eV per atom on average, and a compound carries its elements' errors in proportion.", "The states at the Fermi level are averaged over about 0.1 eV.", "A label such as Pd1 counts that element's sites, in the structure's order.", "The formation energy is relative to bcc V, fcc Pd (ferromagnetic in r²SCAN, unlike the real metal; the moments lower that metal by about 10 meV per Pd atom) and fcc Au.", "Our list of phases has no other structure of this formula, so none was compared.", "r²SCAN can give a metal moments that are too large, or that the real one lacks, and can choose the wrong order."], "values": {"formation_energy_eV_per_atom": -0.233, "energy_above_hull_meV_per_atom": 0, "cohesive_energy_eV_per_atom": 4.37, "band_gap_eV": 0.0, "states_at_fermi_level_per_eV_per_atom": 0.89, "unenhanced_sommerfeld_coefficient_mJ_per_K2_per_mol_of_atoms": 2.1, "density_g_per_cm3": 11.7, "volume_Å3_per_atom": 14.86, "magnetic_order": "antiferromagnetic", "kind_of_order_is_decided_in_this_method": true, "net_moment_μB_per_formula_unit": 0.0, "formation_energy_with_spin_orbit_eV_per_atom": -0.233, "band_gap_with_spin_orbit_eV": 0.0, "states_at_fermi_level_with_spin_orbit_per_eV_per_atom": 0.88, "dimensions_of_bonding": 3, "is_polar": false, "nearest_neighbours_Å": {"V–Pd": 2.65, "Pd–Pd": 2.72, "Pd–Au": 2.75}, "neighbours": {"V": "12 Pd (4 at 2.65, 4 at 2.75 and 4 at 2.79 Å) [cuboctahedron]", "Pd1": "4 Au at 2.75 Å and 8 Pd at 2.86 Å [cuboctahedron]", "Pd2": "8 Pd (4 at 2.72 and 4 at 2.75 Å) and 4 V at 2.79 Å [cuboctahedron]", "Pd3": "8 Pd at 2.72 Å and 4 V at 2.75 Å [cuboctahedron]", "Pd4": "2 V at 2.65 Å, 8 Pd (2 at 2.72, 4 at 2.75 and 2 at 2.86 Å) and 2 Au at 2.86 Å [cuboctahedron]", "Au": "12 Pd (4 at 2.75 and 8 at 2.86 Å) [cuboctahedron]"}, "shortest_distances_of_other_pairs_Å": {"V–V": 3.89, "Au–Au": 3.89, "V–Au": 3.9}, "lowest_mixture_of_other_formulas": [{"formula": "VPd6Au", "space_group": "P4/mmm", "share_of_atoms": 0.667, "formation_energy_eV_per_atom": -0.204, "structure_is_from": "Alexandria"}, {"formula": "VPd3", "space_group": "I4/mmm", "share_of_atoms": 0.333, "formation_energy_eV_per_atom": -0.278, "structure_is_from": "the Materials Project"}], "energy_above_that_mixture_meV_per_atom": -5}, "structure": {"cell": {"a": 3.886, "c": 11.806}, "sites": [["V", "2g", 0, 0, 0.33], ["Pd", "1c", 0.5, 0.5, 0], ["Pd", "2e", 0, 0.5, 0.5], ["Pd", "2h", 0.5, 0.5, 0.3392], ["Pd", "4i", 0, 0.5, 0.1776], ["Au", "1a", 0, 0, 0]], "relaxed_in": "r²SCAN", "before_relaxation": {"source": "a calculated one from the Alexandria database", "space_group": "P4/mmm", "cell": {"a": 3.929, "c": 11.786}, "sites": [["V", "2g", 0, 0, 0.3278], ["Pd", "1c", 0.5, 0.5, 0], ["Pd", "2e", 0, 0.5, 0.5], ["Pd", "2h", 0.5, 0.5, 0.34], ["Pd", "4i", 0, 0.5, 0.1794], ["Au", "1a", 0, 0, 0]]}}, "run_times": {"relaxation_and_ground_state": ["The learned potential PET-OMat, first guess at the structure, which DFT may not use (12 atoms): 10 s on 4 vCPUs (Intel Xeon).", "r²SCAN single point, 7 runs (12 atoms): from 13 s (243 k-points, light settings) to 46 s (243 k-points, spin-polarised, light settings) on 4 vCPUs (AMD EPYC), summing to 2.9 min.", "r²SCAN single point, 12 runs (spin-polarised): from 16 s to 54 s (both of those: 24 atoms, 100 k-points, light settings) on 16 vCPUs, summing to 5.6 min.", "r²SCAN relaxation (12 atoms, 196 k-points, spin-polarised, 5 steps): 18 s on 16 vCPUs (AMD EPYC).", "r²SCAN single point with band energies (24 atoms, 294 k-points, bands at 72 k-points, spin-polarised): 61 s on 16 vCPUs (AMD EPYC).", "r²SCAN single point with density of states (24 atoms, 64 k-points, 512-point k-mesh for the density of states, spin-polarised): 36 s on 16 vCPUs (AMD EPYC).", "r²SCAN+SOC single point with density of states (24 atoms, 64 k-points, 512-point k-mesh for the density of states): 2.9 min on 16 vCPUs (AMD EPYC).", "Together these used 3.0 vCPU-hours."]}}